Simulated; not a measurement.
{"formula": "MgO", "space_group": "P6_3/mmc", "property": "band gap", "method": {"name": "HSE06, without phonons or spin–orbit coupling, but for the values that name the coupling", "program": "dft", "known_error": "In our tests on four oxides of alkali or alkaline-earth metals to which it gave over 4 eV, HSE06 was 1.0 to 1.7 eV narrower than the measured band gap."}, "notes": ["In hindsight, the tests on four oxides probably overstate HSE06's error by about a fifth, since for Li₂O and CaO they set its indirect gap against a measured one that is probably direct. With its direct gaps for those two, HSE06 is about 0.8 to 1.35 eV too narrow."], "structure": {"cell": {"a": 3.484, "c": 4.186}, "sites": [["Mg", "2c", "1/3", "2/3", 0.25], ["O", "2d", "1/3", "2/3", 0.75]], "relaxed_in": "r²SCAN", "starting_structure": "a calculated one from the Open Quantum Materials Database"}, "values": {"band_gap_eV": 5.05, "gap_type": "direct", "valence_top_at": "Γ", "conduction_bottom_at": "Γ", "least_direct_gap_eV": 5.05, "band_gap_with_spin_orbit_eV": 5.05}, "measured": ["Measured on MgO (Fm-3m): band gap 7.7 eV (approximate).", "Measured on MgO (Fm-3m): band gap 7.83 eV.", "Measured on MgO (phase not stated): band gap 7.8 eV (bulk value, approximate).", "Measured on MgO (Fm-3m): band gap 7.7 eV (direct, optical)."], "ground_state": {"method": "r²SCAN", "program": "dft", "energy_above_hull_meV_per_atom": 62, "band_gap_eV": 4.09, "magnetic_order": "none"}, "notes_on_the_results": {"notes": ["Spin–orbit coupling doesn't change the gap in r²SCAN on this structure, and so is taken not to change HSE06's.", "The remaining notes are on the crystal's structure and ground state.", "The crystal lies 62 meV per atom above another structure of this formula, a measured one (COD 9006768) in space group Fm-3m."]}, "run_times": {"this_property": ["HSE06 single point with band energies (4 atoms, 135 k-points, bands at 1 k-point): 7 s on 16 vCPUs (AMD EPYC).", "r²SCAN+SOC single point with band energies (4 atoms, 294 k-points, with a search for the band edges over many further k-points): 6 s on 4 vCPUs (AMD EPYC).", "Together these used 2.3 vCPU-minutes.", "Of these, the runs added for a study of the band edges with spin–orbit coupling (methods run: r²SCAN+SOC) used 24 vCPU-seconds.", "A calculation may also rest on runs that weren't added for it."]}}